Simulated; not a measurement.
{"formula": "Sc5Rh4Si10", "space_group": "P4/mbm", "property": "surface energy and work function", "of": {"face": "(1 0 0)", "termination": "half a plane of ScSi2, with Rh at 0.22 Å, Si at 0.78 Å, Sc at 1.37 Å, Si at 1.86 Å, Si at 1.99 Å, Sc at 2.12 Å, Si at 2.45 Å, Rh at 3.00 Å, Rh at 3.11 Å, Si at 3.66 Å, Sc at 3.99 Å, Si at 4.12 Å, Si at 4.24 Å, Sc at 4.73 Å, Si at 5.32 Å, Rh at 5.89 Å, ScSi2 at 6.14 Å and Rh at 6.39 Å beneath it as cut"}, "method": {"name": "r²SCAN on a slab", "program": "dft", "known_error": "In our r²SCAN tests, work functions were 0.2 eV too low on average and up to 0.7 (37 faces of 16 crystals), and five elements' mean surface energies within 21% of measurement; compounds' are untested."}, "notes": ["The surface stress is rough: in our test on one face of a metal, it went from 0.8 to 1.9 N/m with the mesh and the thickness.", "The cut leaves half of one plane on each side, and a face that ends in a whole plane can have very different values.", "The cut breaks 24.0 Sc–Si (2.77 to 3.22 Å), 12.0 Sc–Rh (3.04 to 3.14 Å), 4.0 Rh–Si (2.34 Å), 4.0 Sc–Sc (3.63 Å) and 2.0 Si–Si (2.30 Å) bonds per nm², for the two new faces together.", "The slab is bare and stoichiometric. A learned potential (PET-OMat) chose its cut and starting positions, from which r²SCAN relaxed it. A reconstruction may have been missed, and no other thickness was tried."], "structure": {"cell": {"a": 12.341, "c": 4.044}, "sites": [["Sc", "2a", 0, 0, 0], ["Sc", "4h", 0.1137, 0.6137, 0.5], ["Sc", "4h", 0.3256, 0.8256, 0.5], ["Rh", "8i", 0.0205, 0.2458, 0], ["Si", "4g", 0.4341, 0.9341, 0], ["Si", "8i", 0.1637, 0.7992, 0], ["Si", "8j", 0.0039, 0.1537, 0.5]], "relaxed_in": "r²SCAN", "starting_structure": "a calculated one from the Materials Project", "slab": {"atoms": 76, "thickness_A": 12.3, "surface_cell": {"a": 8.09, "b": 12.34, "gamma": 90.0}}}, "values": {"surface_energy_J_per_m2": 1.68, "work_function_eV": 4.18, "tensile_surface_stress_averaged_over_directions_N_per_m": 1.6, "outer_atoms_move_out_from_slab_middle_A": {"Si": -0.12, "Sc": -0.28}}, "ground_state": {"method": "r²SCAN", "program": "dft", "energy_above_hull_meV_per_atom": 32, "magnetic_order": "none"}, "notes_on_the_results": {"notes": ["Another cut of this face gives 1.7 J/m², as the mean of its two sides."]}, "run_times": {"this_property": ["The learned potential PET-OMat, first guess at the structure, which DFT may not use (38 atoms): 12 s on 4 vCPUs (AMD EPYC).", "The learned potential PET-OMat, screening and relaxations of candidate slabs, 4 runs: from 77 s (at most 112 atoms, 1 face) to 3.5 min (at most 200 atoms, 5 faces) on 16 vCPUs, summing to 9.2 min.", "r²SCAN relaxation in a fixed cell, 6 runs (cell with vacuum): from 54 s (38 atoms, 27 k-points, 8 steps) to 9.1 min (152 atoms, 9 k-points, 7 steps) on 16 vCPUs, summing to 22 min.", "r²SCAN single point, 10 runs: from 45 s (38 atoms, 448 k-points) to 5.0 min (152 atoms, 16 k-points, cell with vacuum) on 16 vCPUs (AMD EPYC), summing to 18 min.", "Together these used 13 vCPU-hours.", "These runs were for 6 cuts of its faces together."]}}